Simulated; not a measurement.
{"formula": "CsFeH3CP2O10", "space_group": "P2_1/c", "property": "refractive index and optical absorption", "method": {"name": "r²SCAN+U+rVV10 by independent particles, moved to HSE06's gap, without excitons, local fields, phonons or spin–orbit coupling", "program": "dft", "known_error": "We have no test on magnets, and in our tests on 54 other crystals with direct gaps over 1.2 eV, it missed the refractive index measured below the gap by 3% on average."}, "notes": ["In a magnet one shift for all transitions is crude, and those within an ion's own shell, which colour many such crystals, are missing.", "The onsets share the error of HSE06's gap. In our tests on 44 magnetic insulators of 3d metals, HSE06 missed the measured gap, mostly an edge of absorption, by 0.7 eV on average, and was usually too wide.", "Coordinates of k are in the reciprocal axes of the conventional cell.", "The remaining notes are on the crystal's structure and ground state.", "In our tests on oxides, the gap in r²SCAN with a U missed measured ones by 0.5 eV on average, and was about as often too wide as too narrow.", "r²SCAN+U+rVV10 can choose the wrong magnetic order, or give one to a crystal that really has none."], "structure": {"cell": {"a": 7.948, "b": 10.256, "c": 12.721, "beta": 117.86}, "sites": [["Cs", "4e", 0.1216, 0.1831, 0.1606], ["Fe", "4e", 0.4503, 0.7355, 0.9972], ["H", "4e", 0.0794, 0.7128, 0.1381], ["H", "4e", 0.1509, -0.0053, 0.6077], ["H", "4e", 0.477, 0.022, 0.706], ["C", "4e", 0.3911, 0.0095, 0.9705], ["P", "4e", 0.2066, 0.0219, 0.4551], ["P", "4e", 0.3618, 0.695, 0.7187], ["O", "4e", 0.0043, 0.0704, 0.3761], ["O", "4e", 0.1399, 0.6986, 0.6469], ["O", "4e", 0.222, 0.6227, 0.9317], ["O", "4e", 0.252, 0.0386, 0.5908], ["O", "4e", 0.2927, 0.5914, 0.4549], ["O", "4e", 0.3305, 0.1235, 0.9431], ["O", "4e", 0.3526, 0.1034, 0.4398], ["O", "4e", 0.3978, 0.5435, 0.7264], ["O", "4e", 0.441, 0.7449, 0.341], ["O", "4e", 0.4557, 0.7388, 0.1533]], "relaxed_in": "r²SCAN+U+rVV10 (U = 2.5 eV on Fe)", "starting_structure": "a measured one from the Crystallography Open Database"}, "values": {"refractive_index_at_long_wavelengths": 1.63, "electronic_permittivity": 2.65, "refractive_index_at_589_nm": 1.65, "refractive_index_at_589_nm_by_polarisation": {"at 14° from c": 1.62, "at 14° from a": 1.64, "along b": 1.7}, "birefringence_at_long_wavelengths": 0.082, "birefringence_at_589_nm": 0.088, "abbe_number": 34, "onset_of_direct_absorption_at_1_per_μm_eV": 4.18, "onset_above_band_gap_eV": 0.0, "onset_of_direct_absorption_at_10_per_μm_eV": 4.61, "direct_absorption_at_589_nm_per_μm": 0, "efficiency_of_an_ideal_solar_cell_0.5_μm_thick_by_direct_absorption_percent": 0.0}, "ground_state": {"method": "r²SCAN+U+rVV10", "program": "dft", "energy_above_hull_meV_per_atom": 13, "magnetic_order": "antiferromagnetic"}, "notes_on_the_results": {"notes": ["Every transition is moved up by 1.13 eV, which makes the least direct gap 4.18 eV, as in HSE06. That is also its band gap.", "The transition across r²SCAN+U+rVV10's least direct gap, at the zone-boundary point k = (0.5, 0, −0.5), is weak: its Kane energy 2|p|²/m is 0.05 eV, as a mean over polarisations. Several states lie at each end, and the Kane energy is summed over those at one end. No transition at that point up to 3.0 eV higher has a mean Kane energy of 1 eV.", "The polarisations' onsets lie close together: their spread, from where one reaches 1 per μm to where all do, is 0.02 eV.", "Up to 11 eV, the mean ε₂, smoothed by 0.1 eV, has peaks of 1.6 at 5.3 eV, 0.87 at 6.7 eV and 1.2 at 9.5 eV."]}, "run_times": {"this_property": ["HSE06 single point with band energies (72 atoms, 6 k-points, bands at 6 k-points, spin-polarised): 1.7 min on 32 vCPUs (AMD EPYC).", "r²SCAN+U+rVV10 single point with independent-particle optics (72 atoms, 40 k-points, 426 bands, k·p interpolation between the k-points, spin-polarised): 5.2 min on 16 vCPUs (AMD EPYC).", "r²SCAN+U+rVV10 single point with independent-particle optics (72 atoms, 40 k-points, 1 k-point for the optics, 128 empty bands, spin-polarised): 7.2 min on 16 vCPUs (AMD EPYC).", "Together these used 4.2 vCPU-hours."]}}